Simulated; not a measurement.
{"formula": "TlTiF4", "space_group": "C2/c", "property": "a calculation that gave no result", "of": {"calculation": "magnetocrystalline anisotropy", "settings": {"functional": "r2SCAN", "self-consistent": false}}, "method": {"name": "magnetocrystalline anisotropy, for the crystal as relaxed in r²SCAN+U (U = 1.4 eV on Ti)", "program": "dft"}, "notes": ["The remaining notes are on the crystal's structure and ground state.", "In our tests on five chlorides and bromides, the gap in r²SCAN with a U was up to 1.5 eV too narrow. We have tested no fluoride, whose gap may be several eV too narrow.", "With spin–orbit coupling a gap in r²SCAN+U is usually too narrow, so it needn't be nearer the real one than the gap without.", "r²SCAN+U can choose the wrong magnetic order, or give one to a crystal that really has none.", "A U can give moments to a compound with one d electron that really has none, as it does the metal SrVO₃, and VO₂, whose ions really pair."], "structure": {"cell": {"a": 13.408, "b": 5.304, "c": 5.552, "beta": 109.39}, "sites": [["Tl", "4e", 0, 0.2226, 0.25], ["Ti", "4c", 0.25, 0.25, 0], ["F", "8f", 0.1086, 0.367, 0.9207], ["F", "8f", 0.2082, 0.0545, 0.6669]], "relaxed_in": "r²SCAN+U (U = 1.4 eV on Ti)", "starting_structure": "a calculated one, made by putting other elements into a structure from the Materials Project or the Crystallography Open Database and relaxing it with the learned potential PET-OMat"}, "ground_state": {"method": "r²SCAN+U", "program": "dft", "energy_above_hull_meV_per_atom": 0, "magnetic_order": "antiferromagnetic"}, "notes_on_the_results": {"notes": ["The anisotropy is not settled, since second variation couldn't be solved, and self-consistent runs alone aren't made for an order of so low a symmetry. The finest k-mesh has 48 points, with a smearing of 0.05 eV."]}, "run_times": {"this_calculation": ["r²SCAN single point with force-theorem magnetic anisotropy, stopped by an error (12 atoms, 48 k-points, spin-polarised): 18 s on 16 vCPUs (Intel Xeon).", "r²SCAN single point (12 atoms, 48 k-points, spin-polarised): 29 s on 4 vCPUs (AMD EPYC).", "pymatgen, Ewald sums of magnetic dipoles: 1 s on 4 vCPUs (AMD EPYC).", "Together these used 6.8 vCPU-minutes."]}}